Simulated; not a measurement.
{"formula": "NaLiCO3", "space_group": "P-62m", "property": "band gap", "method": {"name": "HSE06, without phonons or spin–orbit coupling, but for the values that name the coupling", "program": "dft"}, "values": {"band_gap_eV": 6.32, "gap_type": "direct", "valence_top_at": "Γ", "conduction_bottom_at": "Γ", "least_direct_gap_eV": 6.32, "band_gap_with_spin_orbit_eV": 6.32}, "structure": {"cell": {"a": 8.305, "c": 3.316}, "sites": [["Na", "3f", 0.3476, 0, 0], ["Li", "3g", 0.7129, 0, 0.5], ["C", "1a", 0, 0, 0], ["C", "2d", "1/3", "2/3", 0.5], ["O", "3f", 0.8452, 0, 0], ["O", "6k", 0.2374, 0.4879, 0.5]], "relaxed_in": "r²SCAN", "starting_structure": "a calculated one from the Open Quantum Materials Database"}, "ground_state": {"method": "r²SCAN", "program": "dft", "energy_above_hull_meV_per_atom": 13, "band_gap_eV": 5.04, "magnetic_order": "none"}, "notes_on_the_results": {"notes": ["The valence bands are as high at A, to within 0.01 eV.", "Spin–orbit coupling doesn't change the gap in r²SCAN on this structure, and so is taken not to change HSE06's.", "The remaining notes are on the crystal's structure and ground state.", "The crystal lies 13 meV per atom above another structure of this formula, a measured one (COD 2004377) in space group P1."], "on_the_method": {"known_error": "In our tests on 19 crystals other than halides to which it gave over 6 eV, HSE06 missed the measured gap, mostly an edge of absorption, by 0.65 eV on average, and was usually too narrow."}}, "run_times": {"this_property": ["HSE06 single point with band energies (18 atoms, 54 k-points, bands at 2 k-points): 16 s on 16 vCPUs (AMD EPYC).", "r²SCAN+SOC single point with band energies (18 atoms, 63 k-points, with a search for the band edges over many further k-points): 19 s on 16 vCPUs (AMD EPYC).", "Together these used 9.3 vCPU-minutes.", "Of these, the runs added for a study of the band edges with spin–orbit coupling (methods run: r²SCAN+SOC) used 5.1 vCPU-minutes.", "A calculation may also rest on runs that weren't added for it."]}}